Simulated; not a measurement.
{"formula": "CaH2", "space_group": "P6_3/mmc", "property": "Seebeck coefficient against doping and temperature", "of": {"carriers": "holes"}, "method": {"name": "Boltzmann equation at a constant relaxation time, on r²SCAN's bands with spin–orbit coupling", "program": "The DFT code and BoltzTraP2 26.3.1", "known_error": "In our only tests with gaps over 1 eV in r²SCAN, on three oxides and TiCoSb, whose gaps reach 2.2 eV, it fell short of all 14 measured coefficients, typically by a third."}, "notes": ["BoltzTraP2 interpolated the bands from 111 k-points that symmetry leaves distinct, and misses further points near the edges by about 1 meV.", "Each mass is that of one parabolic band with as many holes and the same conductivity or Seebeck coefficient.", "The values without an axis are for grains of all orientations side by side.", "While one sign of carrier conducts, the coefficient depends on how the relaxation time changes with energy, and not on its length. The second set of values has scattering in proportion to the density of states, which in doped crystals missed measurements by more, nearly always falling short, and sometimes had the wrong sign.", "The highest power factor is sought among the dopings of 10¹⁷ to 10²¹ per cm³ that give the coefficient the carriers' own sign, and leave the Fermi level within 0.5 eV of the gap.", "Doping only moves the Fermi level in the static crystal's bands, which is crude at 10²¹ per cm³. Phonon drag and polarons are left out, and whether the crystal can be so doped or so heated isn't calculated.", "The remaining notes are on the crystal's structure and ground state.", "A real form can lie above another if it is made at high pressure or temperature. DFT can also misrank two forms, as r²SCAN puts rutile above anatase, and hcp Co above bcc.", "The gap in r²SCAN is typically 20 to 30% too narrow, by our tests."], "caution": "Some of these results are doubtful; see the notes after them.", "values": {"net_doping_per_cm3": [1e+18, 1e+19, 1e+20, 1e+21], "seebeck_coefficient_microvolt_per_K": {"300 K": [393, 201, 57, null], "600 K": [476, 280, 106, null], "900 K": [520, 328, 144, null]}, "seebeck_coefficient_with_scattering_by_density_of_states_microvolt_per_K": {"300 K": [351, 166, 38, null], "600 K": [435, 241, 76, null], "900 K": [482, 287, 108, null]}, "seebeck_coefficient_by_axis_microvolt_per_K": {"a": {"300 K": [392, 200, 56, null], "600 K": [474, 278, 105, null], "900 K": [520, 326, 143, null]}, "c": {"300 K": [418, 226, 73, null], "600 K": [508, 311, 131, null], "900 K": [523, 361, 173, null]}}, "conductivity_over_relaxation_time_1e18_per_ohm_m_s": {"300 K": [0.1, 1.0, 9.5, null], "600 K": [0.099, 0.98, 9.2, null], "900 K": [0.095, 0.94, 8.9, null]}, "conductivity_over_relaxation_time_by_axis_1e18_per_ohm_m_s": {"a": {"300 K": [0.15, 1.5, 14, null], "600 K": [0.14, 1.4, 13, null], "900 K": [0.14, 1.3, 13, null]}, "c": {"300 K": [0.01, 0.1, 1.4, null], "600 K": [0.012, 0.12, 1.4, null], "900 K": [0.014, 0.14, 1.5, null]}}, "undoped_seebeck_coefficient_microvolt_per_K": {"600 K": 296, "900 K": 186}, "undoped_seebeck_coefficient_with_scattering_by_density_of_states_microvolt_per_K": {"600 K": 819, "900 K": 569}, "undoped_seebeck_coefficient_by_axis_microvolt_per_K": {"a": {"600 K": 489, "900 K": 326}, "c": {"600 K": -794, "900 K": -568}}, "undoped_conductivity_over_relaxation_time_1e18_per_ohm_m_s": {"600 K": 0.00017, "900 K": 0.011}, "undoped_conductivity_over_relaxation_time_by_axis_1e18_per_ohm_m_s": {"a": {"600 K": 0.00021, "900 K": 0.014}, "c": {"600 K": 7.6e-05, "900 K": 0.005}}, "undoped_carriers_of_each_sign_per_cm3": {"600 K": 1100000000000000.0, "900 K": 7.4e+16}, "fermi_level_below_the_valence_band_top_eV": {"300 K": [-0.05, 0.02, 0.16, null], "600 K": [-0.16, -0.04, 0.15, null], "900 K": [-0.29, -0.11, 0.13, null]}, "conductivity_mass_in_electron_masses": {"300 K": [0.27, 0.27, 0.3, null], "600 K": [0.28, 0.29, 0.31, null], "900 K": [0.3, 0.3, 0.32, null]}, "seebeck_mass_in_electron_masses": {"300 K": [0.46, 0.45, 0.42, null], "600 K": [0.44, 0.43, 0.42, null], "900 K": [0.42, 0.42, 0.42, null]}, "highest_power_factor_over_relaxation_time_1e10_W_per_m_K2_s": {"300 K": 4.5, "600 K": 11, "900 K": 19}, "doping_at_that_power_factor_per_cm3": {"300 K": 2e+19, "600 K": 5e+19, "900 K": 9e+19}, "seebeck_coefficient_at_that_power_factor_microvolt_per_K": {"300 K": 146, "600 K": 147, "900 K": 150}, "gap_of_these_bands_eV": 1.11}, "structure": {"cell": {"a": 3.798, "c": 5.334}, "sites": [["Ca", "2c", "1/3", "2/3", 0.25], ["H", "2a", 0, 0, 0], ["H", "2d", "1/3", "2/3", 0.75]], "relaxed_in": "r²SCAN", "starting_structure": "a calculated one from the Materials Project"}, "ground_state": {"method": "r²SCAN", "program": "dft", "energy_above_hull_meV_per_atom": 61, "magnetic_order": "none"}, "notes_on_the_results": {"notes": ["The bands have a gap of 1.11 eV, against a gap of 1.11 eV without spin–orbit coupling.", "Within 0.3 eV of their top, the valence bands have maxima at Γ (one valley).", "The undoped values hang on the gap, and the coefficient above all on the assumption that electrons and holes have the same relaxation time. At 600 and 900 K they hold only for a perfect crystal, since a real one's defects can outnumber so few carriers. At 600 K the coefficient can be tens of μV/K off, since the sums count no state over 18 kT from the Fermi level. At 300 K the gap is too wide for the sums to give them.", "A null Seebeck coefficient at one doping is where the Fermi level would lie over 0.5 eV beyond the gap, which wasn't calculated.", "The remaining notes are on the crystal's structure and ground state.", "The crystal lies 61 meV per atom above another structure of this formula, a measured one (COD 4103660) in space group Pnma."]}, "run_times": {"this_property": ["r²SCAN+SOC single point with band energies, 3 runs (6 atoms, 180 k-points): from 8 s (bands at 68 k-points) to 11 s (bands at 27 k-points) on 4 vCPUs (Intel Xeon), summing to 28 s.", "BoltzTraP2, band interpolation and Boltzmann transport (6 atoms, 3 bands, 111 irreducible k-points): 6 s on 4 vCPUs (AMD EPYC).", "BoltzTraP2, band interpolation and search for valleys (6 atoms, 3 bands, 111 irreducible k-points): 4 s on 4 vCPUs (AMD EPYC).", "Together these used 2.5 vCPU-minutes."]}}